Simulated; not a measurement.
{"material": "amorphous SiO₂/largely crystalline HfO₂ with an oxide layer of 50% Al and 50% Mg, at 3.6×10¹⁴ cations/cm²", "family": "thinner and thicker dipole layers between amorphous silica and largely crystalline hafnia", "design": {"dopant": "Mg", "codopant": "Al", "share": 50, "cations": 4}, "added_cations_1e14_per_cm2": {"Al": 1.81, "Mg": 1.81}, "method": "Learned potentials made this structure. NEP89 quenched the two films, and PET-MAD relaxed them, and then, with every mass set to 25 u, melted the middle of the stack at 5000 K, held it at 3200 K for 4.5 ps, cooled it to 1400 K in 9 ps and then to 100 K, and relaxed it. r²SCAN at 500 eV (PAW, Γ point, dipole correction) then relaxed it for up to 12 steps, towards 0.12 eV/Å. Atoms tagged 0 stayed where the potentials put them, and those tagged 2 moved as one body. The undoped stacks' and crystalline oxides' values were calculated beforehand in the DFT code, with the same PAW files. A threshold shift is the vacuum step of a blank, which is the same stack with a layer of HfO₂, less this stack's. The blank's layer has as many cations as this one. What HSE06 adds to the blank is taken from a blank with eight. No cell was tested for whether bonds still join the silica to the hafnia.", "check_against_measurements": "At this dose the method failed its check. With La, Al and Y, mean shifts from the blank were 0.165 V off, where predicting no shift gives 0.166, though the three came out in the measured order. From the stack with no layer, which wasn't the check's zero, they were 0.05 V off. The measured values were interpolated or scaled from other doses, and the other elements and quantities are unchecked at this one. Measured with Al alone, in other stacks: +40 mV for each 10¹⁴/cm² (Suarez-Segovia et al., IEEE Electron Device Letters), and +0.12 V for 0.56 nm of its oxide (Zheng et al., IEEE Transactions on Electron Devices, 2022). Measured with Mg alone, in other stacks: −0.2 V (Ritzenthaler et al., ICICDT 2015) and −0.5 V (Sato et al., VLSI Symposium 2008), both at unknown doses.", "limits": "There is no silicon channel, gate metal or fixed charge, and the layer was put at the interface by hand. The potentials have no explicit long-range electrostatics. PET-MAD's energies favour large dipoles more than r²SCAN's do, so it probably exaggerates differences between layers. The slab's free faces can set its gap. The melt's height is fixed by an assumed volume for each oxide, which the added thickness mostly repeats.", "note": "This is one small glass. Its step scatters from glass to glass by 0.6 to 1.2 V, depending on the layer, so only the mean of many is a prediction. A state's shares are as the DFT code divides it among the atoms, and another division would give other shares.", "zero_of_the_shifts": "The blank only adds HfO₂ to HfO₂, which should shift nothing, yet its vacuum step lies 0.21 ± 0.05 V from that of the stack with no layer, for an unknown cause. So the zero of these shifts is unsure by about that much, and those from the blank were mostly more negative than the measured ones. This layer's mean shift is negative from the blank and positive from the stack with no layer, so the calculation doesn't show which way it moves a threshold.", "threshold_shift_of_all_cells_V": {"mean": -0.054, "standard_error": 0.075, "cells": 126, "mean_from_the_stack_with_no_layer": 0.156}, "r2SCAN": {"vacuum_step_hafnia_less_silica_eV": -2.079, "slab_gap_eV": 3.678, "highest_filled_state_shares": {"O": 0.95, "Si": 0.03, "Hf": 0.0, "Mg": 0.01, "Al": 0.0}, "lowest_empty_state_shares": {"O": 0.4, "Si": 0.0, "Hf": 0.6, "Mg": 0.0, "Al": 0.0}, "threshold_shift_V": 0.856, "largest_force_left_eV_per_angstrom": 0.087, "dopants": {"Al": {"effective_coordination_number": 4.53, "oxygen_bond_angstrom": 1.838, "share_of_its_oxygens_on_Si": 0.5, "share_of_its_oxygens_on_Hf": 0.62}, "Mg": {"effective_coordination_number": 4.43, "oxygen_bond_angstrom": 2.037, "share_of_its_oxygens_on_Si": 0.3, "share_of_its_oxygens_on_Hf": 0.8}}, "Si_O_Si_bridges": 43, "oxygens_on_one_Si": 10, "O_O_bonds": 0}, "structure_from_the_learned_potentials": {"cell_angstrom": [10.5, 10.5, 27.0], "elements": "O O Si O Si O Si O O O O Si O Si O O Si O O O O O O Si O O O O Si O O O Si Si Si O O Si O O Si O Si O O Si Si O O Si O Si Si O Si Si O O O O O O O O O O O Si O O Si Si Hf O O Hf O Hf Hf O O O O O O Hf O Hf O O O O O Hf Hf O Hf Hf O O Hf Hf O O Hf Hf Hf O O Hf O Hf O O O O O O Hf Hf O O O Hf O Hf O O O O O O O O O O O O Hf O O O Hf Hf O O Mg Al Mg O O O Al", "tags": "111000110001001010101111110011110111101001001100010100001011100110110101222222112212222211212222122111211211212111222212121211211121111121121121111111111", "positions_angstrom": [[7.966, 1.144, 12.308], [10.112, 4.912, 9.988], [0.411, 6.235, 10.652], [10.055, 2.446, 8.809], [4.059, 4.326, 5.859], [10.076, 6.903, 7.651], [4.341, 7.156, 10.476], [7.212, 3.609, 10.426], [9.13, 8.247, 5.773], [6.52, 6.773, 7.614], [8.006, 0.011, 5.705], [4.228, 9.812, 11.722], [5.602, 4.932, 5.794], [1.937, 6.441, 5.552], [1.039, 7.318, 9.611], [5.473, 0.71, 6.442], [5.915, 6.206, 12.803], [7.048, 4.171, 7.846], [7.34, 6.668, 12.067], [9.766, 10.467, 7.558], [9.046, 0.392, 10.013], [5.525, 7.927, 9.676], [4.041, 0.013, 10.17], [4.024, 1.335, 9.218], [4.827, 4.364, 9.482], [9.77, 7.008, 11.48], [3.003, 5.303, 5.014], [2.064, 6.485, 7.177], [1.118, 0.378, 13.247], [5.34, 7.198, 13.942], [5.468, 2.03, 8.957], [4.873, 6.106, 11.584], [3.913, 1.186, 6.286], [8.33, 7.659, 11.236], [6.219, 3.529, 9.195], [5.811, 9.101, 16.436], [3.394, 6.359, 9.439], [9.46, 9.825, 6.068], [6.38, 4.716, 13.282], [7.665, 1.368, 7.899], [1.809, 9.397, 5.809], [8.066, 7.731, 9.634], [6.841, 5.403, 6.791], [6.835, 9.361, 7.818], [8.331, 9.134, 11.839], [0.448, 3.556, 9.622], [6.793, 7.977, 8.673], [0.389, 10.054, 5.284], [3.007, 0.001, 5.576], [6.633, 0.504, 13.021], [3.948, 2.685, 5.567], [3.387, 4.823, 8.892], [1.074, 7.456, 8.012], [0.328, 6.162, 5.246], [9.141, 1.09, 8.574], [9.542, 6.713, 6.124], [2.613, 3.221, 12.732], [3.537, 4.511, 7.34], [5.82, 10.18, 11.881], [7.176, 10.089, 14.263], [0.815, 2.815, 11.082], [3.166, 1.264, 7.731], [1.465, 8.93, 7.372], [1.866, 4.178, 9.108], [3.64, 8.344, 11.326], [2.218, 7.992, 5.047], [2.319, 0.682, 12.104], [8.954, 0.099, 11.578], [8.254, 5.712, 6.011], [3.198, 2.328, 10.214], [6.946, 0.243, 6.948], [2.304, 2.213, 11.509], [9.803, 8.847, 21.549], [2.8, 2.35, 19.98], [8.049, 4.754, 21.976], [8.052, 0.94, 20.461], [9.798, 2.352, 19.977], [4.55, 0.94, 20.464], [6.113, 3.253, 14.746], [7.93, 0.864, 18.283], [2.8, 7.597, 19.964], [1.051, 9.992, 21.981], [9.524, 6.064, 16.201], [8.055, 9.996, 21.982], [9.802, 5.07, 20.161], [6.302, 8.848, 21.553], [6.3, 10.324, 20.172], [1.053, 6.185, 20.444], [6.638, 1.534, 16.066], [8.17, 3.42, 18.018], [4.548, 9.995, 21.987], [9.675, 0.541, 16.304], [9.806, 7.598, 19.961], [2.802, 3.603, 21.562], [6.301, 3.606, 21.557], [8.049, 2.31, 21.933], [2.863, 2.365, 17.865], [9.8, 3.604, 21.56], [9.803, 10.324, 20.165], [2.65, 1.724, 15.994], [7.696, 10.315, 16.154], [9.938, 4.428, 15.134], [4.553, 2.308, 21.937], [5.812, 3.881, 16.849], [6.414, 7.633, 17.762], [1.052, 0.939, 20.459], [9.671, 2.06, 17.803], [1.101, 6.495, 18.294], [1.051, 7.549, 21.92], [9.801, 7.358, 17.703], [1.052, 4.748, 21.977], [4.322, 5.295, 16.454], [4.112, 3.875, 14.949], [8.225, 8.66, 17.267], [6.301, 5.071, 20.156], [8.054, 7.555, 21.915], [6.297, 2.35, 19.977], [2.803, 5.068, 20.163], [2.572, 7.796, 17.72], [8.052, 6.188, 20.442], [0.718, 8.802, 17.236], [4.553, 4.752, 21.978], [8.004, 3.872, 15.226], [2.801, 8.846, 21.552], [1.119, 1.219, 18.24], [4.384, 8.624, 15.014], [1.047, 2.305, 21.934], [6.197, 6.278, 16.394], [3.287, 7.019, 15.935], [1.296, 9.69, 14.327], [6.303, 7.601, 19.963], [3.051, 9.472, 16.58], [3.1, 4.255, 17.575], [0.082, 3.269, 16.607], [1.051, 1.698, 14.172], [1.411, 4.413, 14.521], [4.555, 7.554, 21.915], [8.011, 6.375, 18.369], [6.458, 2.324, 17.909], [2.801, 10.322, 20.168], [9.791, 4.341, 13.04], [4.572, 1.448, 18.325], [4.552, 6.187, 20.442], [1.276, 0.031, 16.131], [1.489, 5.655, 11.677], [4.454, 6.759, 18.258], [7.674, 4.994, 16.919], [2.474, 2.949, 14.599], [8.065, 4.364, 11.966], [3.98, 9.717, 13.422], [10.386, 0.123, 12.27], [5.777, 1.782, 13.508], [1.071, 4.365, 12.743]]}, "structure_after_r2SCAN": {"cell_angstrom": [10.5, 10.5, 27.0], "elements": "O O Si O Si O Si O O O O Si O Si O O Si O O O O O O Si O O O O Si O O O Si Si Si O O Si O O Si O Si O O Si Si O O Si O Si Si O Si Si O O O O O O O O O O O Si O O Si Si Hf O O Hf O Hf Hf O O O O O O Hf O Hf O O O O O Hf Hf O Hf Hf O O Hf Hf O O Hf Hf Hf O O Hf O Hf O O O O O O Hf Hf O O O Hf O Hf O O O O O O O O O O O O Hf O O O Hf Hf O O Mg Al Mg O O O Al", "tags": "111000110001001010101111110011110111101001001100010100001011100110110101222222112212222211212222122111211211212111222212121211211121111121121121111111111", "positions_angstrom": [[7.846, 1.201, 12.172], [10.063, 5.0, 9.905], [0.348, 6.296, 10.631], [10.055, 2.446, 8.809], [4.059, 4.326, 5.859], [10.076, 6.903, 7.651], [4.284, 7.207, 10.408], [7.159, 3.639, 10.426], [9.13, 8.247, 5.773], [6.52, 6.773, 7.614], [8.006, 0.011, 5.705], [4.161, 9.837, 11.63], [5.602, 4.932, 5.794], [1.937, 6.441, 5.552], [1.005, 7.381, 9.615], [5.473, 0.71, 6.442], [5.79, 6.323, 12.775], [7.048, 4.171, 7.846], [7.264, 6.704, 12.078], [9.766, 10.467, 7.558], [9.049, 0.351, 9.982], [5.498, 7.964, 9.647], [3.95, 0.076, 10.14], [3.978, 1.399, 9.205], [4.801, 4.415, 9.476], [9.722, 7.064, 11.494], [3.003, 5.303, 5.014], [2.064, 6.485, 7.177], [0.986, 0.423, 13.183], [5.158, 7.347, 13.855], [5.426, 2.076, 8.949], [4.799, 6.172, 11.528], [3.913, 1.186, 6.286], [8.27, 7.673, 11.235], [6.185, 3.568, 9.185], [5.534, 9.225, 16.284], [3.345, 6.395, 9.385], [9.46, 9.825, 6.068], [6.198, 4.834, 13.284], [7.665, 1.368, 7.899], [1.809, 9.397, 5.809], [8.051, 7.697, 9.63], [6.841, 5.403, 6.791], [6.835, 9.361, 7.818], [8.183, 9.153, 11.8], [0.389, 3.636, 9.572], [6.793, 7.977, 8.673], [0.389, 10.054, 5.284], [3.007, 0.001, 5.576], [6.514, 0.589, 12.894], [3.948, 2.685, 5.567], [3.355, 4.848, 8.877], [1.074, 7.456, 8.012], [0.328, 6.162, 5.246], [9.141, 1.09, 8.574], [9.542, 6.713, 6.124], [2.5, 3.252, 12.702], [3.537, 4.511, 7.34], [5.748, 10.172, 11.799], [7.052, 10.231, 14.17], [0.729, 2.954, 11.073], [3.166, 1.264, 7.731], [1.465, 8.93, 7.372], [1.823, 4.213, 9.064], [3.549, 8.386, 11.234], [2.218, 7.992, 5.047], [2.108, 0.751, 12.003], [8.834, 0.101, 11.536], [8.254, 5.712, 6.011], [3.136, 2.394, 10.191], [6.946, 0.243, 6.948], [2.204, 2.276, 11.459], [9.471, 9.012, 21.412], [2.467, 2.514, 19.843], [7.716, 4.918, 21.839], [7.72, 1.104, 20.324], [9.466, 2.517, 19.84], [4.218, 1.104, 20.327], [5.89, 3.304, 14.634], [7.601, 1.004, 18.145], [2.468, 7.762, 19.827], [0.719, 10.156, 21.844], [9.246, 6.162, 16.063], [7.722, 10.161, 21.845], [9.47, 5.235, 20.024], [5.97, 9.013, 21.416], [5.968, 10.489, 20.034], [0.721, 6.35, 20.307], [6.277, 1.626, 15.954], [7.876, 3.544, 17.889], [4.216, 10.16, 21.849], [9.398, 0.686, 16.188], [9.474, 7.763, 19.824], [2.47, 3.768, 21.425], [5.969, 3.771, 21.42], [7.717, 2.475, 21.796], [2.521, 2.557, 17.75], [9.468, 3.769, 21.422], [9.471, 10.489, 20.028], [2.445, 1.824, 15.917], [7.432, 10.455, 16.076], [9.73, 4.514, 15.042], [4.22, 2.473, 21.8], [5.588, 4.041, 16.707], [6.121, 7.766, 17.621], [0.719, 1.103, 20.322], [9.375, 2.206, 17.672], [0.777, 6.618, 18.175], [0.719, 7.714, 21.782], [9.5, 7.478, 17.558], [0.72, 4.912, 21.84], [4.072, 5.422, 16.275], [3.901, 3.947, 14.843], [7.931, 8.788, 17.157], [5.969, 5.236, 20.019], [7.722, 7.72, 21.778], [5.964, 2.515, 19.84], [2.471, 5.233, 20.026], [2.275, 7.894, 17.578], [7.72, 6.353, 20.305], [0.412, 8.9, 17.061], [4.221, 4.917, 21.841], [7.819, 3.874, 15.125], [2.469, 9.011, 21.415], [0.81, 1.334, 18.127], [4.098, 8.746, 14.906], [0.715, 2.47, 21.797], [5.928, 6.424, 16.255], [3.006, 7.135, 15.779], [1.225, 9.752, 14.277], [5.971, 7.766, 19.826], [2.788, 9.585, 16.551], [2.858, 4.424, 17.433], [-0.096, 3.406, 16.564], [0.858, 1.742, 14.11], [1.21, 4.449, 14.435], [4.223, 7.719, 21.778], [7.705, 6.503, 18.232], [6.134, 2.468, 17.774], [2.469, 10.487, 20.031], [9.621, 4.402, 12.965], [4.235, 1.644, 18.207], [4.22, 6.352, 20.305], [1.017, 0.152, 16.042], [1.405, 5.68, 11.654], [4.155, 6.896, 18.117], [7.414, 5.116, 16.759], [2.286, 3.012, 14.521], [7.885, 4.44, 11.975], [3.83, 9.848, 13.294], [10.214, 0.086, 12.308], [5.64, 1.875, 13.322], [0.898, 4.366, 12.652]]}, "run_times": ["melt and quench of 2 cells with the learned potential PET-MAD, 64 runs (153 atoms): 1,910 to 5,342 s each on 4 vCPUs (AMD EPYC, Intel Xeon).", "r²SCAN relaxation, 128 runs (153 atoms): 105 to 599 s each on 16 vCPUs (AMD EPYC, Intel Xeon).", "HSE06 single point, 3 runs (153 atoms): 315 to 392 s each on 16 vCPUs (AMD EPYC)."]}